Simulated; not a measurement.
{"formula": "Ba3IrO6", "space_group": "Fm-3m", "property": "magnetic ordering temperature, exchange couplings and magnons", "method": {"name": "r²SCAN linear response, with a classical Monte Carlo", "program": "The DFT code and UppASD 6.0.2", "known_error": "On insulators it came within a fifth of the measured ordering temperature for 10 of 16 in our first test, but within a quarter for only 3 of 11 in a second, where it gave 0.5 to 5 times the measured one."}, "notes": ["These values belong to the calculated collinear order, which may well not be the real one, and another order would have others.", "The spins are turned slightly, with all the electrons free to relax, and the energy is mapped on E = −Σ J e·e over pairs of unit vectors, so a positive J favours parallel spins.", "The response is on a k-mesh of 108 points, with 212 empty bands and a smearing of 0.05 eV.", "The model leaves out anisotropy, which can hold a collinear order against a small gain.", "The Curie–Weiss temperature is much rougher than an ordering temperature, and can have the wrong sign where couplings compete.", "A coupling's neighbours are the number of such pairs that an atom of its first site has, on average.", "With the same couplings, quantum spins S would have mean-field and Curie–Weiss temperatures (S + 1)/S times as large as these classical ones.", "The values leave out spin–orbit coupling.", "The remaining notes are on the crystal's structure and ground state.", "The magnetic orders were compared without spin–orbit coupling, which is strong on Ir, and can change which is lowest.", "r²SCAN can choose the wrong magnetic order, or give one to a crystal that really has none."], "caution": "Some of these results are doubtful; see the notes after them.", "structure": {"cell": {"a": 8.804}, "sites": [["Ba", "4a", 0, 0, 0], ["Ba", "8c", 0.25, 0.25, 0.25], ["Ir", "4b", 0.5, 0.5, 0.5], ["O", "24e", 0.282, 0, 0]], "relaxed_in": "r²SCAN", "starting_structure": "a calculated one from the Open Quantum Materials Database"}, "values": {"neel_temperature_K": null, "mean_field_temperature_K": null, "curie_weiss_temperature_K": -250, "model_keeps_the_order": false, "magnon_bandwidth_meV": null, "mean_spins_with_what_they_induce_μB": {"Ir": 2.85}, "chief_couplings": [{"pair": "Ir–Ir", "distance_Å": 6.23, "neighbours": 4, "spins": "parallel", "J_meV": -6.97}, {"pair": "Ir–Ir", "distance_Å": 6.23, "neighbours": 8, "spins": "opposed", "J_meV": -4.79}, {"pair": "Ir–Ir", "distance_Å": 8.8, "neighbours": 6, "spins": "parallel", "J_meV": 0.34}, {"pair": "Ir–Ir", "distance_Å": 10.78, "neighbours": 16, "spins": "opposed", "J_meV": -0.03}, {"pair": "Ir–Ir", "distance_Å": 10.78, "neighbours": 8, "spins": "parallel", "J_meV": 0.0}]}, "ground_state": {"method": "r²SCAN", "program": "dft", "energy_above_hull_meV_per_atom": 47, "magnetic_order": "antiferromagnetic"}, "notes_on_the_results": {"notes": ["In this calculation it is an insulator. The moment on O (0.15 μB) counts as induced, and not as a spin.", "All of one atom's couplings add up to: Ir +12.4 meV. In such a sum each counts as positive where it favours this order. The model fades them out between 7 and 14 Å, and each sum is of the faded ones, though the chief couplings are given whole. Pairs that the crystal's symmetry relates have different couplings in this order, which no Heisenberg model on a rigid lattice would give. The couplings are therefore averaged, and then add up to: Ir +24.0 meV. In the model, parallel spins lie 44 meV per spin above this order, with the structure held.", "In the model this order is stable against every small turn, so no spiral, canting or other order lies lower. That is for the averaged couplings. With those that were calculated, a small turn lowers this order's energy markedly, so a canted state or another order may lie lower.", "In a classical Monte Carlo (UppASD) it orders at 38 K, against 93 K in mean field. Couplings that oppose this order cancel 48% of those that favour it. The Monte Carlo's figure is sensitive to errors in that share.", "Magnons, by UppASD's linear spin-wave theory without anisotropy: their band is 32 meV wide, and long waves travel at 21 km/s in the fastest direction and 5.3 in the slowest.", "Since the couplings that were calculated leave this order far from stable, neither its ordering temperatures nor its magnons count as values.", "In our tests this response put near neighbours' couplings up to about 4 meV too far in favour of the order that it started from. With couplings as weak as these, that can decide whether the order is stable, and raise its temperature and its magnons' energies and speeds.", "The remaining notes are on the crystal's structure and ground state.", "The crystal lies 47 meV per atom above another structure of this formula, one from OQMD in space group C2/m.", "Without a U, the gap in r²SCAN of a compound with moments on an open d shell can be several times too narrow."]}, "run_times": {"this_property": ["r²SCAN single point (20 atoms, 75 k-points, spin-polarised, light settings): 14 s on 4 vCPUs (AMD EPYC).", "r²SCAN single point with exchange couplings (20 atoms, 108 k-points, spin-polarised): 2.9 min on 16 vCPUs (AMD EPYC).", "UppASD, classical Heisenberg Monte Carlo temperature scan with the model's ground state and spin waves (2 spins and 78 couplings per cell, supercells of some thousands of spins): 17 s on 16 vCPUs (AMD EPYC).", "Together these used 51 vCPU-minutes."]}}